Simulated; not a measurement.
{"formula": "Sc8C4N", "space_group": "R-3m", "property": "dilute substitutional solute", "of": {"solute": "Al"}, "method": {"name": "r²SCAN supercell, relaxed in a fixed cell and corrected for its strain", "program": "dft", "known_error": "In pure non-magnetic metals, plain r²SCAN missed 22 measured heats of solution by 0.13 eV on average and up to 0.5, 32 changes of volume by 0.6 Å³ and up to 3.8, with transition metals' the worst, and 18 bindings with a vacancy by 0.07 eV and up to 0.2, and all three heats at saturation were 0.3 to 0.7 eV too high; no compound was checked; no magnet was checked in this functional."}, "notes": ["One atom of Al took the place of one of Sc or C or N in a ferromagnetic supercell of 52 atoms that repeats every 9.4 Å, and the atoms were relaxed in the fixed cell. Each of five unlike sites was calculated.", "An element's sites are numbered in the order in which the structure lists them.", "The remaining notes are on the crystal's structure and ground state.", "r²SCAN can give a metal moments that are too large, or that the real one lacks, and can choose the wrong order."], "caution": "Some of these results are doubtful; see the notes after them.", "structure": {"cell": {"a": 6.624, "c": 16.251}, "sites": [["Sc", "6c", 0, 0, 0.2607], ["Sc", "18h", 0.1608, 0.8392, 0.589], ["C", "3a", 0, 0, 0], ["C", "9e", 0.5, 0, 0], ["N", "3b", 0, 0, 0.5]], "relaxed_in": "r²SCAN", "starting_structure": "a calculated one from the Alexandria database"}, "values": {"replaces": "Sc", "site": ["Sc", "6c", 0, 0, 0.2607], "heat_of_solution_from_its_element_eV": -0.3, "chemical_potential_of_the_replaced_atom_for_that_heat_from_its_element_eV": -0.36, "heat_of_solution_at_saturation_eV": 1.08, "change_of_volume_Å3_per_solute_atom": -6.3}, "ground_state": {"method": "r²SCAN", "program": "dft", "energy_above_hull_meV_per_atom": 36, "magnetic_order": "ferromagnetic", "kind_of_order_is_decided_in_this_method": false}, "notes_on_the_results": {"notes": ["Its heat of solution on Sc1 is −0.30 eV, counted from fcc Al (space group Fm-3m), so dissolving it gives off heat. By these energies the host lies above a mixture of other phases, and so can't grow in equilibrium. The conditions that those would set stand in for its growth, with a chemical potential, counted from the element at 0 K, of −0.36 eV for Sc. The heat would be 0.91 eV on Sc2, 1.58 eV on C1, 1.67 eV on N and 2.70 eV on C2. At saturation the heat on Sc1 is 1.08 eV, with chemical potentials, counted from the elements at 0 K, of −1.38 eV for Al and −0.36 eV for Sc, in equilibrium with solid Sc₂C (structure by analogy), solid Sc₄C₃ from the Materials Project and solid Sc₃AlC from the Materials Project. That heat depends on how stable solid Sc₂C really is, for which only a predicted structure was used. The higher the heat at saturation, the less dissolves. The host lies 36 meV per atom above its competing phases of other formulas, and is taken as level with them for the chemical potentials, which is a convention: setting them by the host and some of those phases could move a heat by many times that much.", "With the Al on Sc1, relaxing moves the nearest atoms: 3 C by 0.03 Å inwards. The Al ends 0.21 Å off the site, and as nearest neighbours has 3 C at 2.12 Å. By the cell's stress and the host's bulk modulus, each atom of Al would shrink the crystal by 6.3 Å³, or 40% of a mean atom's volume. For the fixed cell's strain, 0.01 eV has been taken off its energy there. The Al has next to no moment. It changes the crystal's net moment by +0.07 μB.", "On Sc2 the Al would change the volume by −3.9 Å³, has next to no moment, and has 3 C at 2.06 to 2.10 Å, 3 Sc at 2.89 to 2.92 Å and 1 N at 2.93 Å. On C1 it would change the volume by +18.1 Å³, has next to no moment, and has 6 Sc at 2.63 Å. On N it would change the volume by +23.8 Å³, has a moment of 0.11 μB along the host's, and has 6 Sc at 2.59 Å. On C2 it would change the volume by +6.1 Å³, ends 1.75 Å off the site, has next to no moment, and has 2 C at 2.03 to 2.08 Å.", "No site between the atoms was calculated. Each cell was relaxed again after the Al had been pushed 0.3 Å off its place, so that no symmetry could hold it. That lowered the cell's energy by 0.98 eV for the lone Al on C2, and the results above are for that form. A lower form may still have been missed. Zero-point motion and the entropy of vibrations are left out."]}, "run_times": {"this_property": ["Choice of a supercell: 2 s on 16 vCPUs (Intel Xeon).", "r²SCAN single point (13 atoms, 784 k-points, spin-polarised): 79 s on 4 vCPUs (Intel Xeon Platinum 8375C).", "r²SCAN single point, 8 runs: from 14 s (13 atoms, 784 k-points, spin-polarised) to 10 min (52 atoms, 196 k-points, spin-polarised) on 16 vCPUs, summing to 25 min.", "r²SCAN relaxation in a fixed cell, 17 runs (52 atoms, 3×3×3 k-mesh, spin-polarised): from 51 s (5 steps) to 20 min (15 steps) on 16 vCPUs, summing to 74 min.", "Together these used 27 vCPU-hours.", "Its runs, timed or not, include those on the perfect crystal, but not any shared ones behind its elements' energies and its competing phases."]}}